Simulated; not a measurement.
{"formula": "Li2GaAlTe4", "space_group": "I-4", "property": "electric field gradients and quadrupole couplings", "method": {"name": "r²SCAN+rVV10", "program": "dft", "known_error": "In our tests on 74 crystals, 83 quadrupole couplings of various elements lay typically 10% from the measured ones, and within 25% four times in five, though small ones can be far off."}, "notes": ["The gradients are for atoms at rest. Vzz is the tensor's principal value of largest size. A coupling is the size of eQVzz/h, for the isotope's tabulated quadrupole moment Q (Stone, IAEA, INDC(NDS)-0833, 2021). A site's number counts its element's sites in the structure's order.", "Spin–orbit coupling is left out, which can move the gradients at and beside Te. In our tests it moved some heavy elements' by next to nothing, and Bi's in Bi₂Se₃ by over half.", "The remaining notes are on the crystal's structure and ground state.", "The gap in r²SCAN+rVV10 is typically 20 to 30% too narrow, by our tests.", "With spin–orbit coupling a gap in r²SCAN+rVV10 is usually too narrow, so it needn't be nearer the real one than the gap without."], "caution": "Some of these results are doubtful; see the notes after them.", "values": {"sites": {"Li1": {"Vzz_1e21_V_per_m2": 0.053, "asymmetry": 0.0, "isotope": "7Li", "quadrupole_coupling_size_MHz": 0.052, "highest_NQR_line_MHz": 0.026}, "Li2": {"Vzz_1e21_V_per_m2": 0.053, "asymmetry": 0.0, "isotope": "7Li", "quadrupole_coupling_size_MHz": 0.052, "highest_NQR_line_MHz": 0.026}, "Ga": {"Vzz_1e21_V_per_m2": 0.29, "asymmetry": 0.0, "isotope": "69Ga", "quadrupole_coupling_size_MHz": 1.2, "highest_NQR_line_MHz": 0.599}, "Al": {"Vzz_1e21_V_per_m2": 0.2, "asymmetry": 0.0, "Vzz_axis": "along c", "isotope": "27Al", "quadrupole_coupling_size_MHz": 0.724, "highest_NQR_line_MHz": 0.217}, "Te": {"Vzz_1e21_V_per_m2": -33.2, "asymmetry": 0.88}}}, "structure": {"cell": {"a": 6.35, "c": 11.738}, "sites": [["Li", "2a", 0, 0, 0], ["Li", "2c", 0, 0.5, 0.25], ["Ga", "2b", 0, 0, 0.5], ["Al", "2d", 0, 0.5, 0.75], ["Te", "8g", 0.2337, 0.2495, 0.6256]], "relaxed_in": "r²SCAN+rVV10", "starting_structure": "a calculated one from the Open Quantum Materials Database"}, "ground_state": {"method": "r²SCAN+rVV10", "program": "dft", "energy_above_hull_meV_per_atom": 1, "magnetic_order": "none"}, "notes_on_the_results": {"notes": ["By Löwdin's projections, Al's p orbital along the axis of Vzz holds 0.60 electrons, and the two across it 0.61 each on average. These counts move charge from anions to cations, so they compare only between sites with like neighbours, and to about 0.03 electron. In our tests an imbalance of under 0.2 electron followed the gradient poorly.", "Where the asymmetry is near 1, Vzz's sign and axis say little."]}, "run_times": {"this_property": ["r²SCAN+rVV10 single point with electric field gradients (8 atoms, 200 k-points): 41 s on 4 vCPUs (Intel Xeon).", "r²SCAN+rVV10 single point (8 atoms, 200 k-points): 55 s on 4 vCPUs (Intel Xeon).", "Together these used 6.4 vCPU-minutes."]}}